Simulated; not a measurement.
{"formula": "BaCoRhGe2", "space_group": "I-4m2", "property": "surface energy and work function", "of": {"face": "(0 0 1)", "termination": "half a plane of Ba, with Ge at 1.87 Å beneath it as cut"}, "method": {"name": "r²SCAN on a slab", "program": "dft", "known_error": "In our r²SCAN tests on four faces of Fe and Ni, work functions were 0.25 to 1.0 eV too low, and Fe's mean surface energy matched measurement; other magnets' are untested."}, "notes": ["The slab was started in the crystal's magnetic order, and no other was tried at the face.", "The surface stress is rough: in our test on one face of a metal, it went from 0.8 to 1.9 N/m with the mesh and the thickness.", "The moments are sizes, for each element's outermost atoms, however deep those lie. Each is within a sphere whose radius is about 0.4 of its atom's shortest bond, so a change in that bond at the face changes the value by that alone.", "The cut leaves half of one plane on each side, and a face that ends in a whole plane can have very different values.", "The cut breaks 23.9 Ba–Ge (3.44 Å), 12.0 Ba–Ba (4.09 Å), 12.0 Ba–Co (3.69 Å) and 12.0 Ba–Rh (3.69 Å) bonds per nm², for the two new faces together.", "The slab is bare and stoichiometric. A learned potential (PET-OMat) chose its cut and starting positions, from which r²SCAN relaxed it. A reconstruction may have been missed, and no other thickness was tried.", "The remaining notes are on the crystal's structure and ground state.", "r²SCAN puts the magnetic metals Cr, Fe and Co too low in energy beside many of their compounds, so one that has been made can seem unstable, most of all where that element is among its competing phases."], "caution": "Some of these results are doubtful; see the notes after them.", "values": {"surface_energy_J_per_m2": 0.8, "work_function_eV": 1.36, "tensile_surface_stress_averaged_over_directions_N_per_m": 0.9, "outer_atoms_move_out_from_slab_middle_A": {"Ba": -0.3}, "moment_within_spheres_of_topmost_atoms_μB": {"Co": 0.66}, "their_moment_within_spheres_in_the_crystal_μB": {"Co": 0.47}}, "structure": {"cell": {"a": 4.089, "c": 12.309}, "sites": [["Ba", "2a", 0, 0, 0], ["Co", "2c", 0, 0.5, 0.25], ["Rh", "2d", 0, 0.5, 0.75], ["Ge", "4e", 0, 0, 0.3484]], "relaxed_in": "r²SCAN", "starting_structure": "a calculated one from the Open Quantum Materials Database", "slab": {"atoms": 40, "thickness_A": 12.3, "surface_cell": {"a": 8.18, "b": 8.18, "gamma": 90.0}}}, "ground_state": {"method": "r²SCAN", "program": "dft", "energy_above_hull_meV_per_atom": 56, "magnetic_order": "antiferromagnetic", "kind_of_order_is_decided_in_this_method": false}, "notes_on_the_results": {"notes": ["Those differ slightly, which adds to the error of any difference between the runs, and can by itself fail a check.", "The remaining notes are on the crystal's structure and ground state.", "The magnetic order is undecided, since the lowest states are too close to rank with confidence. Only some starts reach its moments, and DFT often gives such a metal moments that the real one lacks, so this one's may not be real."]}, "run_times": {"this_property": ["The learned potential PET-OMat, first guess at the structure, which DFT may not use (10 atoms): 8 s on 4 vCPUs (Intel Xeon).", "The learned potential PET-OMat, screening and relaxations of candidate slabs, 3 runs (at most 96 atoms): from 44 s (1 face) to 3.2 min (12 faces) on 16 vCPUs (AMD EPYC), summing to 5.2 min.", "r²SCAN relaxation in a fixed cell, 3 runs (spin-polarised, cell with vacuum): from 2.2 min (40 atoms, 25 k-points, 5 steps) to 8.9 min (20 atoms, 81 k-points, 7 steps) on 16 vCPUs, summing to 16 min.", "r²SCAN single point, 8 runs (spin-polarised): from 2.2 min (40 atoms, 49 k-points, cell with vacuum) to 9.1 min (40 atoms, 56 k-points, cell with vacuum) on 16 vCPUs, summing to 37 min.", "r²SCAN relaxation in a fixed cell, with its SCF unconverged (40 atoms, 30 k-points, spin-polarised, cell with vacuum, 2 steps): 98 min on 16 vCPUs (AMD EPYC).", "r²SCAN relaxation in a fixed cell (40 atoms, 30 k-points, spin-polarised, cell with vacuum, 6 steps): 3.8 h on 32 vCPUs (Intel Xeon).", "Together these used 163 vCPU-hours.", "These runs were for 4 cuts of its faces together."]}}